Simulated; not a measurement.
{"material": "ZrO2 with Si on 6.25% of the cation sites, with the dopants filling adjacent cation planes in turn, normal to the polar phase's b axis, stress-free", "series": ["ZrO2 with 2 Si on cation sites, in a cell of 32 formula units, stress-free: the dopants' arrangement changes", "ZrO2 with 2 X on cation sites, in a cell of 32 formula units, with the dopants filling adjacent cation planes in turn, normal to the polar phase's b axis, stress-free: the element X changes", "ZrO2 with n Si on cation sites, in a cell of 32 formula units, with the dopants filling adjacent cation planes in turn, normal to the polar phase's b axis, stress-free: the number n changes"], "method": "Plane-wave PAW DFT in our DFT code, with static nuclei, in a neutral periodic cell of 32 formula units, Zr30Si2O64. Structures were searched with the learned potential PET-MAD, which also proposed the steps, and relaxed on r²SCAN+rVV10's forces at the k-point (¼, ¼, ¼). Values in r²SCAN, PBEsol and LDA are each relaxed again in that functional, on its own lattice, and HSE06's are single points on the r²SCAN+rVV10 structures. Energies, gaps and charges are taken on four k-points that include Γ, after a search for lower electronic states, which also tries spin in the main method, and in the others if the gap is narrow. A gap is between the last filled and the first empty level there, a defect's included. The smooth cutoff is centred at 570 eV, or 510 eV in HSE06. The cell's edges are free and its angles held, but for the monoclinic phase's own. The polar phase's long axis is a, its polar and spacer layers alternate along b, and its polar axis is c. Space groups are those of the pure oxides. Each phase was tested for a plateau by relaxing its atoms further, towards 0.001 eV/Å, and then its cell if they moved, and any fall of over 0.5 meV per formula unit was kept. Coordinations are Hoppe's effective ones, with their weighted bond lengths. The search for the tetragonal phase leans against forms in which Hf and Zr lose their eighth bond, and of two searches for a sevenfold phase, one that keeps it whole is preferred to one that half collapses. Two cells' levels are lined up by the mean electrostatic potential at their O atoms. There is no vibrational, surface or interface energy.", "known_errors": ["The checks against measurements give mean differences, for r²SCAN+rVV10 unless another method is named. Our marks were set beforehand. A value's is in brackets, and changes between compositions or stresses have to be within 50% of their size, with 80% going the right way.", "The polar phase's lattice constants, against measured ones of HfO2 with Ce, Y or Zr and of ZrO2: 0.6% off on 16 values (mark 1%). This met our marks.", "The HSE06 gap, against a film of Hf0.5Zr0.5O2: 6% too high on 1 value (mark 10%). This met our marks.", "The tetragonal phase's energy over the monoclinic's at 0 K, against the heats of that change in hot HfO2 and ZrO2: 28% too high on 2 values (mark 30%); the change is 98% off. This missed our marks.", "Whether the dopants with which one lab found a high remanent polarisation (Y, La, Sr, Ba, Nd, Sm and Er) favour polar over monoclinic HfO2, at 6.25%, more than those with a low one (Al, Ga, In, Mg, Co and Ni): 42 of 42 pairs go the right way. This met our marks. The order within either group wasn't tested.", "Which way HfO2's phases move with more Y, Sr, Ba, Mg or Ce, against experiment: 5 of 6 go the right way. This met our marks. The wrong one is Mg's.", "Other dopants weren't checked, nor the effects of vacancies or strain.", "VASP's r²SCAN+rVV10 differs by 6% on 23 energies (of 36 meV per formula unit on average).", "In undoped crystals, on 33 energies (of 47 meV per formula unit on average), the differences from the RPA are 6% for r²SCAN+rVV10, 33% for r²SCAN, 13% for PBEsol, 35% for LDA and 50% for HSE06.", "A doped cell's stress-free phases are searched twice, the second time harder. So a lower form may remain.", "Another quasi-random arrangement of the dopants changed 84 energies between phases by 24% on average, and 28 meV per formula unit at most."], "doubts": ["Some of these results are doubtful; see the notes after them."], "energy_over_the_polar_phase_meV_per_formula_unit": {"monoclinic (P2₁/c)": {"r²SCAN+rVV10": -39.0, "r²SCAN": -52.9, "PBEsol": -56.7, "LDA": -44.9, "HSE06": -66.3, "methods_agree_on_the_sign": "yes"}, "antipolar orthorhombic (Pbca)": {"r²SCAN+rVV10": 10.1, "r²SCAN": 17.4, "PBEsol": 9.1, "LDA": 3.3, "HSE06": 21.9, "methods_agree_on_the_sign": "yes"}, "tetragonal (P4₂/nmc)": {"r²SCAN+rVV10": -89.1, "r²SCAN": -81.0, "PBEsol": -78.4, "LDA": -101.1, "HSE06": -77.4, "methods_agree_on_the_sign": "yes"}}, "lowest_of_these": {"r²SCAN+rVV10": "tetragonal", "r²SCAN": "tetragonal", "PBEsol": "tetragonal", "LDA": "tetragonal", "HSE06": "tetragonal"}, "changes": {"from": "ZrO2 with Si on 6.25% of the cation sites, stress-free", "the polar phase's own energy, in meV per formula unit": {"r²SCAN+rVV10": 5.8, "r²SCAN": 7.7, "PBEsol": 5.5, "LDA": 3.9, "HSE06": 7.8, "methods_agree_on_the_sign": "yes"}, "the monoclinic (P2₁/c) phase's energy over the polar phase's, in meV per formula unit": {"r²SCAN+rVV10": -11.2, "r²SCAN": -9.5, "PBEsol": -15.2, "LDA": -15.8, "HSE06": -9.1, "methods_agree_on_the_sign": "yes"}, "the antipolar orthorhombic (Pbca) phase's energy over the polar phase's, in meV per formula unit": {"r²SCAN+rVV10": -12.5, "r²SCAN": -15.0, "PBEsol": -12.2, "LDA": -10.4, "HSE06": -15.2, "methods_agree_on_the_sign": "yes"}, "the tetragonal (P4₂/nmc) phase's energy over the polar phase's, in meV per formula unit": {"r²SCAN+rVV10": -47.7, "r²SCAN": -46.0, "PBEsol": -45.2, "LDA": -51.4, "HSE06": -45.9, "methods_agree_on_the_sign": "yes"}, "the polar phase's gap, in eV": {"r²SCAN+rVV10": 0.0, "r²SCAN": -0.02, "PBEsol": -0.01, "LDA": 0.01, "HSE06": -0.01, "methods_agree_on_the_sign": "too close to tell"}, "the polar phase's last filled and first empty levels, in eV": {"HSE06": [0.0, 0.0]}}, "phases": {"polar orthorhombic (Pca2₁)": {"search": "PET-MAD relaxed 43 starts, of which 17 kept this phase, and r²SCAN+rVV10 refined 2.", "r²SCAN+rVV10": {"a_b_c_A": [5.281, 5.038, 5.076], "volume_per_cation_site_A3": 33.76, "by_element": {"Si": {"coordination": 4.7, "bond_A": 1.743, "bader_charge_e": 3.29}, "Zr": {"coordination": 6.5, "bond_A": 2.134, "bader_charge_e": 2.69}, "O": {"coordination": 3.1, "bond_A": 2.085, "bader_charge_e": -1.36}}, "mean_anion_shifts_from_fluorite_A": {"tetragonal_along_a": 0.381, "polar_along_c": 0.218, "antipolar_along_c": 0.271}, "rms_shift_from_the_pure_phase_A": 0.21}, "r²SCAN": {"a_b_c_A": [5.301, 5.048, 5.09]}, "PBEsol": {"a_b_c_A": [5.266, 5.027, 5.064]}, "LDA": {"a_b_c_A": [5.216, 4.994, 5.026]}, "gap_eV": {"r²SCAN+rVV10": 4.29, "r²SCAN": 4.31, "PBEsol": 3.77, "LDA": 3.78, "HSE06": 5.42}}, "monoclinic (P2₁/c)": {"search": "PET-MAD relaxed 51 starts, of which 51 kept this phase, and r²SCAN+rVV10 refined 3.", "r²SCAN+rVV10": {"a_b_c_A": [5.36, 5.118, 5.135], "angles_deg": [90.0, 90.0, 99.0], "volume_per_cation_site_A3": 34.78, "by_element": {"Si": {"coordination": 4.9, "bond_A": 1.769, "bader_charge_e": 3.29}, "Zr": {"coordination": 6.4, "bond_A": 2.128, "bader_charge_e": 2.68}, "O": {"coordination": 3.1, "bond_A": 2.083, "bader_charge_e": -1.36}}}, "r²SCAN": {"a_b_c_A": [5.373, 5.131, 5.15], "angles_deg": [90.0, 90.0, 99.1]}, "PBEsol": {"a_b_c_A": [5.337, 5.109, 5.145], "angles_deg": [90.0, 90.0, 99.4]}, "LDA": {"a_b_c_A": [5.29, 5.071, 5.108], "angles_deg": [90.0, 90.0, 99.4]}, "gap_eV": {"r²SCAN+rVV10": 4.35, "r²SCAN": 4.34, "PBEsol": 3.71, "LDA": 3.69, "HSE06": 5.47}, "last_filled_and_first_empty_levels'_shifts_from_the_polar_phase_eV": {"HSE06": [-0.03, 0.03]}}, "antipolar orthorhombic (Pbca)": {"search": "PET-MAD relaxed 51 starts, of which 51 kept this phase, and r²SCAN+rVV10 refined 3.", "r²SCAN+rVV10": {"a_b_c_A": [5.221, 5.019, 5.077], "volume_per_cation_site_A3": 33.26, "by_element": {"Si": {"coordination": 4.8, "bond_A": 1.763, "bader_charge_e": 3.28}, "Zr": {"coordination": 6.7, "bond_A": 2.144, "bader_charge_e": 2.69}, "O": {"coordination": 3.1, "bond_A": 2.097, "bader_charge_e": -1.36}}}, "r²SCAN": {"a_b_c_A": [5.23, 5.032, 5.092]}, "PBEsol": {"a_b_c_A": [5.211, 5.009, 5.065]}, "LDA": {"a_b_c_A": [5.173, 4.973, 5.021]}, "gap_eV": {"r²SCAN+rVV10": 4.13, "r²SCAN": 4.13, "PBEsol": 3.63, "LDA": 3.65, "HSE06": 5.25}, "last_filled_and_first_empty_levels'_shifts_from_the_polar_phase_eV": {"HSE06": [0.03, -0.14]}}, "tetragonal (P4₂/nmc)": {"search": "PET-MAD relaxed 51 starts, of which 51 kept this phase, and r²SCAN+rVV10 refined 2.", "r²SCAN+rVV10": {"a_b_c_A": [5.155, 5.069, 5.069], "volume_per_cation_site_A3": 33.12, "by_element": {"Si": {"coordination": 4.0, "bond_A": 1.666, "bader_charge_e": 3.31}, "Zr": {"coordination": 6.7, "bond_A": 2.153, "bader_charge_e": 2.7}, "O": {"coordination": 3.1, "bond_A": 2.087, "bader_charge_e": -1.37}}, "rms_shift_from_the_pure_phase_A": 0.2, "share_of_Hf_and_Zr_with_eight_bonds_of_those_that_vacancies_allow": 1}, "r²SCAN": {"a_b_c_A": [5.184, 5.075, 5.079]}, "PBEsol": {"a_b_c_A": [5.129, 5.062, 5.057]}, "LDA": {"a_b_c_A": [5.046, 5.046, 5.021]}, "gap_eV": {"r²SCAN+rVV10": 4.62, "r²SCAN": 4.61, "PBEsol": 4.07, "LDA": 4.12, "HSE06": 5.79}, "last_filled_and_first_empty_levels'_shifts_from_the_polar_phase_eV": {"HSE06": [-0.16, 0.21]}}, "non-polar orthorhombic (Pbcn)": {"search": "PET-MAD relaxed 51 starts, of which 34 kept this phase, and r²SCAN+rVV10 refined 2.", "not_found": "In r²SCAN+rVV10 it relaxed to a structure nearer to the tetragonal phase. It ended 0.20 Å rms from the pure tetragonal phase, with 0 atoms over 0.7 Å from its sites, and 9% of the way to the monoclinic phase. That end lies at -89.1 meV per formula unit from the polar phase."}}, "r²SCAN+rVV10_structure_of_the_polar_phase": {"cell_A": [[10.563, 0.0, 0.0], [0.0, 10.075, 0.0], [0.0, 0.0, 10.152]], "fractional_positions": {"Si": "0.0312 0.9952 0.0075; 0.0170 0.9655 0.5238", "Zr": "0.9892 0.2328 0.2311; 0.9896 0.2336 0.7377; 0.0118 0.5037 0.9990; 0.0116 0.5077 0.4988; 0.9865 0.7493 0.2491; 0.9836 0.7439 0.7573; 0.2317 0.0188 0.2539; 0.2303 0.0115 0.7617; 0.2651 0.2556 0.0095; 0.2628 0.2444 0.4985; 0.2346 0.5135 0.2541; 0.2321 0.5109 0.7451; 0.2626 0.7429 0.0047; 0.2618 0.7487 0.5035; 0.5062 0.0131 0.0020; 0.5134 0.0151 0.4994; 0.4908 0.2480 0.2503; 0.4838 0.2498 0.7495; 0.5189 0.5131 0.9985; 0.5155 0.5095 0.4985; 0.4827 0.7446 0.2540; 0.4807 0.7411 0.7518; 0.7289 0.0060 0.2443; 0.7218 0.0002 0.7517; 0.7690 0.2384 0.9840; 0.7744 0.2391 0.4832; 0.7431 0.5053 0.2470; 0.7415 0.5034 0.7451; 0.7667 0.7495 0.0034; 0.7613 0.7457 0.5022", "O": "0.1403 0.1316 0.1109; 0.1279 0.1703 0.3595; 0.1534 0.1546 0.6435; 0.0749 0.1081 0.8782; 0.0816 0.4002 0.1616; 0.1846 0.4210 0.4302; 0.0711 0.4088 0.6685; 0.1768 0.4017 0.9136; 0.1350 0.6455 0.1304; 0.1125 0.6547 0.3790; 0.1321 0.6503 0.6293; 0.1117 0.6439 0.8808; 0.0601 0.9158 0.1640; 0.1564 0.9321 0.4431; 0.0620 0.9085 0.6698; 0.1721 0.9107 0.9421; 0.3875 0.1141 0.1314; 0.3659 0.1079 0.3787; 0.3919 0.1124 0.6295; 0.3496 0.1178 0.8817; 0.3248 0.3513 0.1777; 0.4318 0.3452 0.4240; 0.3259 0.3546 0.6716; 0.4319 0.3482 0.9276; 0.3882 0.6127 0.1259; 0.3628 0.6129 0.3771; 0.3837 0.6145 0.6222; 0.3617 0.6089 0.8761; 0.3098 0.8444 0.1863; 0.4210 0.8494 0.4289; 0.3091 0.8451 0.6821; 0.4231 0.8490 0.9253; 0.6413 0.1449 0.1193; 0.6124 0.1429 0.3715; 0.6474 0.1393 0.6178; 0.5993 0.1390 0.8727; 0.5749 0.4106 0.1721; 0.6812 0.4042 0.4167; 0.5750 0.4081 0.6710; 0.6803 0.4055 0.9154; 0.6417 0.6443 0.1252; 0.6123 0.6437 0.3758; 0.6376 0.6413 0.6254; 0.6139 0.6469 0.8747; 0.5602 0.9094 0.1748; 0.6771 0.9079 0.4225; 0.5606 0.9038 0.6721; 0.6760 0.9108 0.9315; 0.9083 0.0977 0.0771; 0.8533 0.1255 0.3336; 0.9282 0.0952 0.5709; 0.8372 0.1356 0.8250; 0.8289 0.3477 0.1519; 0.9308 0.3557 0.3999; 0.8291 0.3439 0.6514; 0.9291 0.3520 0.9044; 0.8920 0.6113 0.1271; 0.8625 0.6204 0.3762; 0.8872 0.6106 0.6284; 0.8626 0.6191 0.8778; 0.8159 0.8401 0.1835; 0.9310 0.8591 0.4394; 0.8159 0.8414 0.6825; 0.9375 0.8707 0.9349"}}, "notes_on_the_results": {"doubts": ["The cell that is listed as the monoclinic phase is strongly distorted, and lies 26% of the way to the tetragonal phase."]}, "run_times": ["one phase's search with PET-MAD, and its r²SCAN+rVV10 relaxations in our DFT code, 10 runs (96 atoms): 117 to 1,318 s each on 8 vCPUs (AMD EPYC, Intel Xeon).", "tighter r²SCAN+rVV10 relaxations of the phases in our DFT code, 4 runs (96 atoms): 59 to 324 s each on 8 vCPUs (AMD EPYC, Intel Xeon).", "r²SCAN+rVV10 single points in our DFT code, with a search for lower electronic states and Bader charges (96 atoms): 1,929 s on 8 vCPUs (Intel Xeon).", "the phases, bands and saddle relaxed again in r²SCAN, in our DFT code, with steps from PET-MAD (96 atoms): 632 s on 8 vCPUs (Intel Xeon).", "tighter r²SCAN relaxations of the phases in our DFT code (96 atoms): 222 s on 8 vCPUs (Intel Xeon).", "r²SCAN single points in our DFT code, with a search for lower electronic states (96 atoms): 485 s on 8 vCPUs (Intel Xeon).", "the phases, bands and saddle relaxed again in PBEsol, in our DFT code, with steps from PET-MAD (96 atoms): 1,002 s on 8 vCPUs (Intel Xeon).", "tighter PBEsol relaxations of the phases in our DFT code (96 atoms): 271 s on 8 vCPUs (Intel Xeon).", "PBEsol single points in our DFT code, with a search for lower electronic states (96 atoms): 161 s on 8 vCPUs (Intel Xeon).", "the phases, bands and saddle relaxed again in LDA, in our DFT code, with steps from PET-MAD (96 atoms): 1,052 s on 8 vCPUs (Intel Xeon).", "tighter LDA relaxations of the phases in our DFT code (96 atoms): 133 s on 8 vCPUs (Intel Xeon).", "LDA single points in our DFT code, with a search for lower electronic states (96 atoms): 79 s on 8 vCPUs (AMD EPYC).", "HSE06 single points in our DFT code, with a search for lower electronic states (96 atoms): 1,809 s on 16 vCPUs (Intel Xeon)."]}